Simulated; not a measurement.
{"formula": "GaVF4", "space_group": "C2/c", "property": "dielectric response", "method": {"name": "r²SCAN+U (U = 1 eV on V) finite displacements for the vibrations and the Born charges, by forces and Berry phases, and HSE06 perturbation theory for the electronic permittivity, at 0 K, in its magnetic order", "program": "dft", "known_error": "In our tests of this method on magnetic insulators in which HSE06 gave a value, most of them with a U, the electronic permittivity was typically 5% from the measured one (12 crystals, whose mean errors reached 10%), and the static one typically 7% (15, many measured at room temperature, whose mean errors reached 21%)."}, "notes": ["Perturbation theory here doesn't take r²SCAN with spin, so the electronic permittivity is HSE06's, on the same structure.", "The indices and the reflectance, at normal incidence, hold well below the gap and above the vibrations, and the polarisability is by Clausius and Mossotti's relation. A single permittivity is a mean over directions, and the single index and the reflectance follow from the mean electronic permittivity. The principal indices are listed lowest first, and the birefringence is their spread.", "Tensors have x along a and y in the plane of a and b, and a Born tensor is that of the atom at its site's listed position, with a row for each direction of the field. An element's sites are numbered in the structure's order.", "The listed frequencies are harmonic, at Γ and transverse, with each degenerate set given once. Stability away from Γ wasn't calculated.", "The remaining notes are on the crystal's structure and ground state.", "In our tests on five chlorides and bromides, the gap in r²SCAN with a U was up to 1.5 eV too narrow. We have tested no fluoride, whose gap may be several eV too narrow.", "r²SCAN+U can choose the wrong magnetic order, or give one to a crystal that really has none."], "caution": "The crystal's structure or ground state is in some doubt; see the notes after the results.", "values": {"static_permittivity": 20.6, "electronic_permittivity": 3.19, "ionic_permittivity": 17.4, "refractive_index": 1.79, "principal_refractive_indices": [1.76, 1.784, 1.813], "birefringence": 0.052, "reflectance_below_the_gap": 0.08, "electronic_polarisability_Å3_per_formula_unit": 8.35, "static_permittivity_tensor": [[19.6, 0, -9.4], [0, 11.3, 0], [-9.4, 0, 31.0]], "electronic_permittivity_tensor": [[3.26, 0, -0.07], [0, 3.18, 0], [-0.07, 0, 3.13]], "born_charges_e": [{"site": "Ga", "mean": 1.88, "tensor": [[1.91, 0, 0.04], [0, 2.1, 0], [0.02, 0, 1.64]]}, {"site": "V", "mean": 3.82, "tensor": [[4.4, 0.18, -0.02], [0.22, 3.77, 0.1], [-0.22, 0.56, 3.28]]}, {"site": "F1", "mean": -1.56, "tensor": [[-2.15, -0.7, -0.18], [-0.69, -1.52, -0.51], [-0.1, -0.64, -1.01]]}, {"site": "F2", "mean": -1.29, "tensor": [[-1.01, -0.3, 0.17], [-0.3, -1.41, 0.68], [0.2, 0.74, -1.45]]}], "infrared_active_frequencies_cm-1": [36, 93, 107, 169, 170, 183, 200, 214, 228, 255, 275, 290, 412, 421, 456, 466, 492, 497], "permittivity_that_each_adds": [9.49, 1.05, 3.04, 0.38, 0.01, 0.27, 0.0, 0.11, 1.03, 0.33, 0.03, 0.01, 0.01, 0.08, 0.75, 0.15, 0.38, 0.33], "other_optical_frequencies_cm-1": [52, 97, 98, 129, 147, 150, 167, 208, 257, 274, 292, 393, 461, 489, 569], "highest_polar_longitudinal_frequency_cm-1": 625}, "structure": {"cell": {"a": 12.701, "b": 4.925, "c": 5.533, "beta": 106.62}, "sites": [["Ga", "4e", 0, 0.2427, 0.25], ["V", "4c", 0.25, 0.25, 0], ["F", "8f", 0.1053, 0.0995, 0.938], ["F", "8f", 0.206, 0.4458, 0.6677]], "relaxed_in": "r²SCAN+U (U = 1 eV on V)", "starting_structure": "a calculated one from the Alexandria database"}, "ground_state": {"method": "r²SCAN+U", "program": "dft", "energy_above_hull_meV_per_atom": 111, "magnetic_order": "ferromagnetic", "kind_of_order_is_decided_in_this_method": false}, "notes_on_the_results": {"notes": ["Of the 17.4 that the ions add to the mean permittivity, 9.49 comes from the vibration at 36 cm⁻¹ (kinetic energy 64% Ga, 22% F and 13% V) and 3.04 from that at 107 cm⁻¹ (58% Ga and 37% F). The polar vibrations' mean frequency, weighted by what each adds and taken over inverse squares, is 47 cm⁻¹.", "The lowest optical vibration's kinetic energy is 64% Ga, 22% F and 13% V, and the highest one's 100% F.", "The structure's symmetry forbids piezoelectricity.", "For comparison, the crystal was relaxed again and calculated wholly in PBEsol, with a U of 2.4 eV on V. Its volume there is 0.7% smaller. Its gap on the k-mesh is then 1.52 eV. That gives a mean electronic permittivity of 3.82 and a static one of 20.2, with the lowest vibration at 38 cm⁻¹. That relaxation, and any run in PBEsol with phonons or Berry phases, count in this record's times, but not in its values.", "The remaining notes are on the crystal's structure and ground state.", "The magnetic order is undecided, since the lowest states are too close to rank with confidence.", "The gap depends on the order: in r²SCAN+U and on the same k-points, another state, with opposed spins and no net moment, has a gap that is 0.07 eV wider."]}, "run_times": {"this_property": ["r²SCAN+U finite-difference Γ-point phonons with their ground state (12 atoms, 100 k-points, spin-polarised): 7.2 min on 16 vCPUs (Intel Xeon).", "r²SCAN+U single point with Berry-phase polarisation, 19 runs (12 atoms, 6×6×6 k-mesh, spin-polarised): 15 to 89 s each on 16 vCPUs, summing to 16 min.", "HSE06 single point (12 atoms, 36 k-points, spin-polarised): 3.3 min on 16 vCPUs (Intel Xeon).", "HSE06 DFPT permittivity and Born charges with their ground state (12 atoms, 36 k-points, further k-points of its own for the field's response, spin-polarised): 8.6 min on 16 vCPUs (Intel Xeon).", "PBEsol+U single point, 4 runs (12 atoms, spin-polarised): from 10 s to 13 s (both of those: 60 k-points) on 4 vCPUs (Intel Xeon), summing to 47 s.", "PBEsol+U search for the lowest filling of the orbitals, 2 runs (12 atoms, 15 k-points, spin-polarised, light settings): 7 to 34 s each on 4 vCPUs (Intel Xeon).", "PBEsol+U relaxation, 3 runs (12 atoms, spin-polarised): from 10 s (60 k-points, 3 steps) to 29 s (60 k-points, 8 steps) on 16 vCPUs (Intel Xeon), summing to 52 s.", "PBEsol+U single point with band energies, 2 runs (12 atoms, 240 k-points, spin-polarised): 14 s (bands at 26 k-points) and 20 s (bands at 134 k-points) on 16 vCPUs (Intel Xeon).", "PBEsol+U DFPT Γ-point phonons, permittivity and Born charges with their ground state (12 atoms, 100 k-points, 120-point k-mesh for the field's response in a reduced basis, 288-point k-mesh for the sum of the electric susceptibility, spin-polarised): 3.0 min on 16 vCPUs (AMD EPYC).", "Together these used 11 vCPU-hours."]}}